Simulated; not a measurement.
{"formula": "CsNpF6", "space_group": "R-3", "property": "magnetic ground state among collinear orders", "method": {"name": "r²SCAN+U (U = 1 eV on Np)", "program": "dft", "known_error": "Our tests don't give its error for the magnetic order of a compound of Np or Pu, and it can choose the wrong order, or give one to a crystal that really has none."}, "notes": ["The moments are spins alone, and a site's is that within a sphere whose radius is about 0.4 of its atom's shortest bond.", "The values with spin–orbit coupling rest on a further run, with no atom moved and the spins started along c. All the others leave it out. A small change in an actinide's spin doesn't show that the coupling matters little.", "The moments on neptunium are the spins alone, without the orbital moment, which opposes the spin and is usually as large or larger. The real moments on neptunium, and their order, may be quite different, or they may vanish.", "With spin–orbit coupling a gap in r²SCAN+U is usually too narrow, so it needn't be nearer the real one than the gap without."], "caution": "Some of these results are doubtful; see the notes after them.", "values": {"magnetic_order": "ferromagnetic", "kind_of_order_is_decided_in_this_method": false, "net_moment_μB_per_formula_unit": 2.0, "magnetisation_T": 0.15, "site_moments_μB": {"Np": 1.78}, "with_spin_orbit": {"sizes_of_spin_moments_μB": {"Np": 1.66}, "net_spin_moment_μB_per_formula_unit": 1.88}, "without_it_on_the_same_k_points": {"sizes_of_spin_moments_μB": {"Np": 1.78}, "net_spin_moment_μB_per_formula_unit": 2.0}}, "structure": {"cell": {"a": 8.015, "c": 8.291}, "sites": [["Cs", "3a", 0, 0, 0], ["Np", "3b", 0, 0, 0.5], ["F", "18f", 0.0464, 0.227, 0.6487]], "relaxed_in": "r²SCAN+U (U = 1 eV on Np)", "starting_structure": "a calculated one, made by putting other elements into a structure from the Materials Project or the Crystallography Open Database and relaxing it with the learned potential PET-OMat"}, "ground_state": {"method": "r²SCAN+U", "program": "dft", "energy_above_hull_meV_per_atom": 0}, "notes_on_the_results": {"notes": ["The lowest orders that were compared lie within 1 meV per magnetic atom of each other, so in this method the crystal would order only below about 10 K, if at all, unless other pairs of spins couple more strongly.", "The magnetic order is undecided, since the lowest states are too close to rank with confidence. One of them has opposed spins and no net moment, and the values are for another.", "This is the lowest state found from 12 collinear starts. With the full k-points, and relaxed only where that promised a gain, the best other state, in which the share of Np–Np pairs that are opposed is half at 5.30 Å, none at 5.32 Å, all at 5.54 Å and half at 7.06 Å, lies within 0.1 meV per Np of it.", "An order of the f orbitals strains the crystal by up to 2.8% and shifts atoms by up to 0.04 Å, which is averaged out in the structure that is given.", "The electrons with a U may settle in several states, and this is the lowest that a search found in this cell. The orbitals with a U have less symmetry than the starting structure, and the atoms were free to follow. An order of f orbitals can distort a crystal far more here than it really does. A run that starts from free atoms' orbitals, with high parallel spins, ends instead in a metal. That lies 63 meV per atom above the lowest state that a search of the orbitals finds, with both on a starting guess that a learned potential had relaxed and DFT hadn't."]}}